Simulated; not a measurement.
{"material": "amorphous As₃₁Ge₃₁S₃₈", "nominal_atomic_percent": {"As": 31.0, "Ge": 31.0, "S": 38.0}, "how_its_cells_were_made": "A learned potential (a NEP) cooled 6 melts of about 100 atoms (starting temperature 1200 K) at 0.7 K/ps, under 0.3 GPa, and another, PET-MAD, annealed them. VASP, in r²SCAN+rVV10 without spin, then relaxed each glass's atoms and volume at 0 K. The melts were cooled under a load, which was chosen to bring six trial glasses near their measured densities. So fast a quench leaves more disorder than a real glass has, and the composition may really crystallise or unmix.", "cell": "Number 4 of 6. One cell's values scatter about the glass's.", "atoms_in_the_cell": {"As": 32, "Ge": 32, "S": 39}, "structure": {"method": "A learned potential's quench, last relaxed in r²SCAN+rVV10 by our DFT code.", "cubic_cell_side_angstrom": 13.684, "positions_angstrom": {"As": [[5.86, 13.42, 13.56], [7.7, 7.47, 8.81], [12.89, 12.87, 10.48], [0.88, 2.42, 4.38], [6.98, 12.23, 5.19], [10.73, 11.82, 11.23], [6.04, 5.22, 3.17], [5.6, 9.22, 11.36], [8.16, 7.02, 12.66], [5.4, 12.85, 8.59], [6.39, 4.72, 9.97], [2.51, 4.87, 8.53], [4.91, 11.65, 6.47], [4.91, 1.89, 0.56], [0.31, 3.74, 8.78], [4.45, 11.21, 10.19], [12.59, 9.56, 9.19], [4.94, 6.36, 11.15], [2.27, 10.99, 8.93], [8.0, 8.84, 10.84], [8.42, 4.83, 11.51], [1.81, 3.85, 12.72], [5.96, 6.13, 13.41], [5.17, 2.51, 10.15], [6.98, 2.91, 13.29], [5.11, 4.19, 5.3], [6.03, 0.32, 3.78], [2.49, 8.64, 8.06], [0.48, 10.73, 10.68], [7.12, 0.96, 11.74], [1.65, 9.66, 6.01], [11.37, 2.48, 6.24]], "Ge": [[13.12, 10.5, 6.96], [6.08, 9.63, 1.18], [11.98, 4.47, 3.32], [6.84, 6.73, 4.96], [0.09, 2.32, 6.77], [10.58, 0.53, 7.56], [10.48, 5.64, 10.39], [12.94, 5.8, 8.01], [3.49, 13.51, 4.09], [9.55, 0.39, 11.13], [11.29, 9.65, 5.47], [5.92, 9.44, 6.68], [8.31, 8.96, 6.91], [3.68, 2.32, 12.15], [2.96, 11.53, 1.59], [6.52, 2.16, 5.27], [12.68, 12.8, 7.98], [3.95, 12.58, 12.2], [12.52, 10.17, 13.51], [10.3, 3.32, 0.61], [12.53, 6.75, 12.5], [0.27, 9.19, 1.62], [8.19, 4.07, 3.03], [11.25, 11.35, 3.42], [11.64, 1.08, 4.23], [2.63, 5.43, 10.96], [0.43, 7.71, 9.04], [0.66, 7.64, 4.85], [8.18, 13.45, 7.06], [9.54, 10.45, 1.85], [1.41, 5.92, 1.84], [10.73, 12.76, 13.55]], "S": [[4.9, 10.93, 2.55], [4.92, 7.76, 0.92], [12.08, 4.64, 11.57], [12.38, 12.12, 1.28], [0.06, 0.29, 4.11], [6.93, 1.64, 7.41], [12.82, 8.16, 3.26], [6.58, 5.31, 6.65], [10.87, 1.22, 12.87], [13.13, 5.08, 1.34], [3.8, 3.03, 8.38], [7.56, 12.32, 8.96], [2.97, 4.62, 0.83], [10.91, 7.72, 11.03], [5.52, 8.12, 8.5], [10.09, 13.22, 4.04], [1.75, 7.78, 0.71], [6.72, 10.5, 12.93], [8.8, 12.37, 0.85], [8.25, 2.3, 1.46], [2.88, 0.02, 1.74], [12.71, 6.44, 5.87], [1.39, 10.67, 2.9], [9.85, 5.38, 2.38], [8.9, 7.58, 5.23], [2.82, 10.86, 13.17], [0.83, 0.37, 7.6], [2.49, 0.47, 11.61], [5.22, 8.28, 4.9], [3.07, 2.06, 4.56], [2.09, 6.09, 3.98], [11.73, 2.3, 2.27], [10.15, 1.76, 9.45], [9.84, 10.55, 7.1], [7.79, 9.25, 2.55], [10.5, 9.13, 0.35], [1.19, 7.25, 11.13], [8.64, 2.89, 4.82], [10.71, 5.51, 8.18]]}}, "density": {"method": "The volume that VASP's r²SCAN+rVV10 gave after the learned potential's quench.", "known_error": "It was about 4% under the measured density in 32 chalcogenide glasses and films.", "g_per_cm3": 3.87}, "thermal_conductivity": {"method": "Calculated by the harmonic theory of Allen and Feldman, in r²SCAN+rVV10 without spin, by our plane-wave PAW DFT code. That relaxed the cell's atoms again at its volume, to 0.003 eV/Å, and found its force constants by perturbation theory, at 300 eV and Γ. They were interpolated to 4×4×4 wavevectors, with the long-ranged forces of the Born charges. A mode's diffusivity sums its couplings to the others by the heat flux, and we gave that sum's delta function a Gaussian's standard deviation of 0.55 meV, which is four spacings of the lower half of the modes. The modes have Bose–Einstein statistics, and the structure is frozen at every temperature. Anharmonicity, the long free paths of sound waves, any electrons' heat and a film's interfaces are left out.", "known_error": "It usually reads low, and it failed its check on changes. For about 35 chalcogenide glasses and films at room temperature, it gave a median of about 0.75 of the measured value, and 0.6 to 1.15 for eight in ten. Most bulk selenides read about 0.7, as did Ge₂Sb₂Te₅, the best-measured film, while one laboratory's films and two Te-rich glasses mostly read high. It followed the changes among bulk Ge–Ga–Se glasses, but among like tellurides it did worse than assuming none. Other temperatures are unchecked, and many such glasses soften or crystallise below 600 K.", "at_300_k_w_per_m_k": 0.231, "along_x_y_and_z_at_300_k_w_per_m_k": [0.233, 0.22, 0.239], "by_temperature_w_per_m_k": {"100 K": 0.195, "150 K": 0.214, "200 K": 0.223, "250 K": 0.228, "300 K": 0.231, "400 K": 0.234, "500 K": 0.235, "600 K": 0.236}}, "dielectric_response": {"method": "Perturbation theory in r²SCAN+rVV10 by our DFT code, on one shifted k-point, with the ions' part from the harmonic modes at Γ. One soft mode can dominate that part in a cell.", "known_error": "These weren't checked against measurements, and defect levels in a quenched cell's gap can inflate them. In 99 chalcogenide cells the electronic constant was a median 6% above that of a method in VASP, and the static one 9%.", "electronic_dielectric_constant": 9.34, "static_dielectric_constant": 13.5, "mean_born_charges_e": {"As": 0.18, "Ge": 2.12, "S": -1.89}}, "run_times": ["r²SCAN+rVV10 relaxation, perturbation theory with a field and Allen–Feldman sums in our DFT code (103 atoms): 632 s on 16 vCPUs (AMD EPYC)."]}